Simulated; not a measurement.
{"formula": "CsSbClF3", "space_group": "I-42m", "property": "dielectric response", "method": {"name": "r²SCAN perturbation theory, at 0 K", "program": "dft", "known_error": "In our tests against measurements, in r²SCAN, electronic permittivities of main-group and closed-shell compounds were typically 4% too high (65 crystals), and static ones under 20 were 4% off (85, mostly measured at room temperature)."}, "notes": ["The indices and the reflectance, at normal incidence, hold well below the gap and above the vibrations, and the polarisability is by Clausius and Mossotti's relation. A single permittivity is a mean over directions, and the single index and the reflectance follow from the mean electronic permittivity. The principal indices are listed lowest first, and the birefringence is their spread.", "Tensors have x along a and y in the plane of a and b, and a Born tensor is that of the atom at its site's listed position, with a row for each direction of the field. An element's sites are numbered in the structure's order.", "The listed frequencies are harmonic, at Γ and transverse, with each degenerate set given once. Stability away from Γ wasn't calculated.", "The static permittivity is for a cell that keeps its shape, so it leaves out any part from a piezoelectric strain.", "The values leave out spin–orbit coupling.", "The remaining notes are on the crystal's structure and ground state.", "The gap of a halide in r²SCAN is typically 25 to 35% too narrow, by our tests.", "With spin–orbit coupling a gap in r²SCAN is usually too narrow, so it needn't be nearer the real one than the gap without."], "caution": "Some of these results are doubtful; see the notes after them.", "structure": {"cell": {"a": 9.898, "c": 11.705}, "sites": [["Cs", "4d", 0, 0.5, 0.25], ["Cs", "4e", 0, 0, 0.1964], ["Sb", "8i", 0.2105, 0.2105, 0.459], ["Cl", "8f", 0.2912, 0, 0], ["F", "8i", 0.2209, 0.2209, 0.8148], ["F", "16j", 0.0316, 0.2243, 0.3829]], "relaxed_in": "r²SCAN", "starting_structure": "a measured one from the Crystallography Open Database"}, "values": {"static_permittivity": 13.4, "electronic_permittivity": 2.74, "ionic_permittivity": 10.7, "refractive_index": 1.65, "principal_refractive_indices": [1.527, 1.715, 1.715], "birefringence": 0.188, "reflectance_below_the_gap": 0.061, "electronic_polarisability_Å3_per_formula_unit": 12.6, "static_permittivity_tensor": [[17.6, 0, 0], [0, 17.6, 0], [0, 0, 4.98]], "electronic_permittivity_tensor": [[2.94, 0, 0], [0, 2.94, 0], [0, 0, 2.33]], "born_charges_e": [{"site": "Cs1", "mean": 1.3, "tensor": [[1.21, -0.09, 0], [0.09, 1.21, 0], [0, 0, 1.47]]}, {"site": "Cs2", "mean": 1.32, "tensor": [[1.29, -0.03, 0], [-0.03, 1.29, 0], [0, 0, 1.38]]}, {"site": "Sb", "mean": 3.79, "tensor": [[4.32, -0.19, 0.71], [-0.19, 4.32, 0.71], [0.29, 0.29, 2.71]]}, {"site": "Cl", "mean": -1.44, "tensor": [[-0.78, 0, 0], [0, -2.73, 0.32], [0, 0.32, -0.82]]}, {"site": "F1", "mean": -1.03, "tensor": [[-0.87, -0.08, -0.22], [-0.08, -0.87, -0.22], [-0.21, -0.21, -1.36]]}, {"site": "F2", "mean": -1.31, "tensor": [[-2.3, 0.07, -0.83], [0.04, -0.65, -0.09], [-0.33, -0.01, -0.98]]}], "infrared_active_frequencies_cm-1": [35, 39, 44, 48, 59, 60, 67, 71, 73, 83, 84, 87, 102, 130, 133, 152, 162, 165, 215, 216, 239, 277, 283, 459, 482, 490, 549, 560], "permittivity_that_each_adds": [0.66, 1.89, 2.53, 0.03, 0.0, 0.7, 0.8, 0.07, 0.29, 0.01, 0.19, 0.12, 0.05, 1.83, 0.04, 0.59, 0.18, 0.03, 0.08, 0.0, 0.02, 0.08, 0.0, 0.35, 0.05, 0.01, 0.06, 0.0], "other_optical_frequencies_cm-1": [22, 45, 50, 54, 76, 78, 83, 84, 87, 106, 114, 123, 127, 166, 174, 232, 240, 248, 289, 452, 473, 481, 552], "highest_polar_longitudinal_frequency_cm-1": 573}, "ground_state": {"method": "r²SCAN", "program": "dft", "energy_above_hull_meV_per_atom": 0, "magnetic_order": "none"}, "notes_on_the_results": {"notes": ["Of the 10.7 that the ions add to the mean permittivity, 2.53 comes from the vibration at 44 cm⁻¹ (kinetic energy 73% Cs and 17% F), 1.89 from that at 39 cm⁻¹ (74% Cs and 16% F) and 1.83 from that at 130 cm⁻¹ (45% F, 35% Cl and 17% Sb). The lowest vibration that adds 0.1 or more is at 35 cm⁻¹ (57% Cs, 28% Sb and 13% F), and adds 0.66. The polar vibrations' mean frequency, weighted by what each adds and taken over inverse squares, is 54 cm⁻¹.", "The lowest optical vibration's kinetic energy is 56% F, 31% Cl and 13% Sb, and the highest one's 86% F and 14% Sb.", "The lowest vibration at Γ, at 22 cm⁻¹, is too near zero to tell whether the crystal would distort."]}, "run_times": {"this_property": ["r²SCAN DFPT Γ-point phonons, permittivity and Born charges with their ground state (24 atoms, 16 k-points, further k-points of its own for the field's response): 2.0 min on 16 vCPUs (Intel Xeon)."]}}